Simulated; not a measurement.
{"formula": "CuCrTiS4", "space_group": "P2", "property": "refractive index and optical absorption", "method": {"name": "r²SCAN by independent particles, moved to HSE06's gap, without excitons, local fields, phonons or spin–orbit coupling", "program": "dft", "known_error": "We have no test on magnets, and in our tests on 54 other crystals with direct gaps over 1.2 eV, it missed the refractive index measured below the gap by 3% on average."}, "notes": ["HSE06 can open a false gap in a magnetic chalcogenide, pnictide or intermetallic compound of V, Cr, Fe, Co or Ni that is really a metal, or make a real gap far too wide: in one of our tests three times the measured one.", "The onsets share the error of HSE06's gap. In our tests on 44 magnetic insulators of 3d metals, HSE06 missed the measured gap, mostly an edge of absorption, by 0.7 eV on average, and was usually too wide.", "The remaining notes are on the crystal's structure and ground state.", "r²SCAN can choose the wrong magnetic order, or give one to a crystal that really has none."], "caution": "Some of these results are doubtful; see the notes after them.", "structure": {"cell": {"a": 5.88, "b": 6.97, "c": 5.931, "beta": 95.29}, "sites": [["Cu", "1a", 0, 0, 0], ["Cu", "1a", 0, 0.4775, 0], ["Cr", "1c", 0.5, 1.0545, 0], ["Cr", "1d", 0.5, 0.3154, 0.5], ["Ti", "1c", 0.5, 0.5508, 0], ["Ti", "1d", 0.5, 0.8214, 0.5], ["S", "2e", 0.2598, 0.8091, 0.8153], ["S", "2e", 0.2653, 0.3039, 0.812], ["S", "2e", 0.2643, 0.5599, 0.3147], ["S", "2e", 0.2674, 0.0622, 0.3117]], "relaxed_in": "r²SCAN", "starting_structure": "a calculated one from the Materials Project"}, "values": {"refractive_index_at_long_wavelengths": 3.66, "electronic_permittivity": 13.4, "refractive_index_at_589_nm": 3.8, "refractive_index_at_589_nm_by_polarisation": {"at 28° from a": 3.32, "at 34° from c": 3.77, "along b": 4.28}, "birefringence_at_long_wavelengths": 0.246, "birefringence_at_589_nm": 0.96, "abbe_number": null, "onset_of_direct_absorption_at_1_per_μm_eV": 1.15, "onset_above_band_gap_eV": 0.13, "onset_of_direct_absorption_at_10_per_μm_eV": 1.49, "direct_absorption_at_589_nm_per_μm": 39, "efficiency_of_an_ideal_solar_cell_0.5_μm_thick_by_direct_absorption_percent": 28.1}, "ground_state": {"method": "r²SCAN", "program": "dft", "energy_above_hull_meV_per_atom": 88, "magnetic_order": "antiferromagnetic"}, "notes_on_the_results": {"notes": ["Every transition is moved up by 0.61 eV, which makes the least direct gap 1.10 eV, as in HSE06. The band gap in HSE06 is 1.01 eV, and without phonons nothing is absorbed between the two.", "The transition across r²SCAN's least direct gap is weak: its Kane energy 2|p|²/m is 0.15 eV, as a mean over polarisations. The first transition at that point whose mean Kane energy is 1 eV or more lies 2.29 eV higher.", "Some polarisation reaches 1 per μm at 1.11 eV, and at 1.25 eV all of them do, a spread of 0.13 eV. The first polarisation lies at 23° from c and the last at 35° from a, 73° apart.", "Up to 8 eV, the mean ε₂, smoothed by 0.1 eV, has peaks of 14 at 2.1 eV and 11 at 3.8 eV.", "Light of 589 nm lies above the direct gap, so the index there is the real part of a complex one, which we haven't tested and which can change fast with the wavelength. The mean index doesn't rise from 656 nm to 486, where it is 4.19 and 3.19, so it has no Abbe number.", "Sunlight (AM1.5G) offers 47.6 mA/cm² above the band gap of 1.01 eV, of which a film 500 nm thick on a mirror, with no reflection at its front, absorbs 42.4 by direct transitions. With only the radiative loss of a perfect absorber with that gap, a film's efficiency would be 28.1%. That is as uncertain as the absorption near the edge.", "The shift exceeds the gap that it corrects, so the strength of the absorption near the edge is uncertain. Where that absorption is strong, the index is uncertain too, even at long wavelengths. In a magnet one shift for all transitions is crude, and those within an ion's own shell, which colour many such crystals, are missing.", "The remaining notes are on the crystal's structure and ground state.", "The crystal's relaxation moved far from the starting structure.", "The crystal lies 88 meV per atom above another structure of this formula, one from the Materials Project in space group Imma.", "Without a U, the gap in r²SCAN of a compound with moments on an open d shell can be several times too narrow."]}, "run_times": {"this_property": ["HSE06 single point with band energies (28 atoms, 16 k-points, bands at 2 k-points, spin-polarised): 3.3 min on 16 vCPUs (Intel Xeon).", "r²SCAN single point with independent-particle optics (28 atoms, 80 k-points, 20-point k-mesh for the optics, 275 bands, k·p interpolation between the k-points, spin-polarised): 3.4 min on 16 vCPUs (Intel Xeon).", "r²SCAN single point with independent-particle optics (28 atoms, 80 k-points, 1 k-point for the optics, 74 empty bands, spin-polarised): 2.0 min on 16 vCPUs (Intel Xeon).", "Together these used 2.3 vCPU-hours."]}}